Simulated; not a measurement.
{"formula": "Ba2CaTe2", "space_group": "P4/mbm", "property": "orbital make-up of the electronic states", "method": {"name": "r²SCAN+rVV10, with Löwdin's projections of the states", "program": "our DFT code", "known_error": "In our tests on 61 crystals, our DFT code and VASP agreed within 0.05 eV on a centre and 1 point on a share nine times in ten, but another choice of orbitals often changes a share by 10 to 60% of itself, and typically moves a centre by 0.1 eV, or by 0.3 for an early metal's d and 0.7 for a metal's p."}, "notes": ["Our DFT code projects the states on free atoms' orbitals, made orthogonal by Löwdin's method, and our own script averages over energy, so counts and shares are approximate.", "A shell's centre is the mean energy of the middle 80% of its filled states, over all its element's atoms, and its marks are the means around their 10% and 90% points. Its count includes its share of the bonds, so a formally empty shell has one too.", "Energies are from the Fermi level, and states are counted down to −17 eV. A shell may have gaps between its marks, so its centre is a mean and needn't be a level. Weight in a distant band can pull a mark far out, and the centre too.", "Densities of states are of both spins, and are converged to about 5%, except beside narrow peaks and in dips. Those at the Fermi level are averaged over about 0.1 eV, so beside a steep edge they take in its tail.", "The rest of the states lies in shells that aren't named, such as most elements' outer s, or in no orbital, as between the atoms. Most metals' empty p shells aren't projected on, so their neighbours' counts and shares take in part of that weight.", "The empty d shells of Ba and Ca are projected on for the shares, and not for the counts.", "The d shells of Ba and Ca are wide enough to take in part of the neighbours' states, so their weight at the Fermi level can be too high.", "These states are calculated without spin–orbit coupling, which would split Ba 5p and Te 5p."], "caution": "The crystal's structure or ground state is in some doubt; see the notes after the results.", "values": {"filled_shells": {"Ba 5p": {"electrons_per_atom": 6.0, "centre_eV": -14.76, "lower_mark_eV": -15.2, "upper_mark_eV": -14.3}, "Te 5s": {"electrons_per_atom": 1.9, "centre_eV": -11.9, "lower_mark_eV": -12.9, "upper_mark_eV": -11.6}, "Te 5p": {"electrons_per_atom": 5.4, "centre_eV": -3.65, "lower_mark_eV": -4.5, "upper_mark_eV": -2.8}}, "states_at_the_fermi_level_per_eV_per_atom": 0.14, "mean_states_per_eV_per_atom_in_ranges_from_the_fermi_level": {"−1.5 to 0 eV": 0.27, "−0.3 to 0 eV": 0.3, "0 to 0.3 eV": 0.15, "0 to 1.5 eV": 0.86}, "shares_at_the_fermi_level_percent": {"Ba 5d": 61, "Ca 3d": 11, "Te 5p": 4, "the rest": 24}, "states_at_the_fermi_level_per_eV_per_atom_of_its_element": {"Ba 5d": 0.22, "Ca 3d": 0.081, "Te 5s": 0.002, "Te 5p": 0.013}}, "structure": {"cell": {"a": 8.926, "c": 4.787}, "sites": [["Ba", "4g", 0.1501, 0.6501, 0], ["Ca", "2b", 0, 0, 0.5], ["Te", "4h", 0.3419, 0.8419, 0.5]], "relaxed_in": "r²SCAN+rVV10", "starting_structure": "a calculated one from the Alexandria database"}, "ground_state": {"method": "r²SCAN+rVV10", "program": "our DFT code", "energy_above_hull_meV_per_atom": 71, "magnetic_order": "none"}, "notes_on_the_results": {"notes": ["Within 1.5 eV of the Fermi level the density of states, per eV and atom and averaged over about 0.1 eV, is highest (1.61) at +1.00 eV. Unaveraged, it is under 0.002, as in a gap or a very light band, from about −2.58 to −1.33 eV.", "The remaining notes are on the crystal's structure and ground state.", "The ground state's bands, in r²SCAN+rVV10, touch or overlap only slightly, and that functional can close a real gap."]}, "run_times": {"this_property": ["Our DFT code, r²SCAN+rVV10 single point with density of states, 2 runs (10 atoms, 128 k-points, 896-point k-mesh for the density of states): 19 to 25 s each on 16 vCPUs (AMD EPYC).", "Of these, the runs added for the analysis of the shells (methods run: r²SCAN+rVV10) used 6.7 vCPU-minutes.", "Of these, the runs added for the analysis of the Fermi level (methods run: r²SCAN+rVV10) used 5.1 vCPU-minutes.", "A calculation may also rest on runs that weren't added for it."]}}